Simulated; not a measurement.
{"material": "amorphous Ge₃₅As₂₄Se₄₁", "family": "selector and phase-change alloys", "design": {"base": "Se", "second": "Ge", "second_percent": 35, "third": "As", "third_percent": 24, "fourth": null, "fourth_percent": 0}, "nominal_atomic_percent": {"As": 24.0, "Ge": 35.0, "Se": 41.0}, "method": "One cell of this glass, which learned potentials quenched from the melt and DFT then relaxed. One cell's values scatter about the glass's. The melts were cooled under a load, which was chosen to bring six trial glasses near their measured densities. So fast a quench leaves more disorder than a real glass has, and the composition may really crystallise or unmix. VASP then calculated the cells in r²SCAN+rVV10 at one k-point, without spin. A cell counts as relaxed if no force is over 0.15 eV/Å. A learned potential proposes how the ions follow a strain or a field, and directions in which it slides are pinned. That can leave one cell's modulus a fifth too high. The moduli are Voigt's averages, an upper bound. Neighbours are counted within 0.4 Å of the sum of their covalent radii but not across four-membered rings, and their means are over the atoms. The mean bond length averages each kind of bond's median. The formation energy is from the elements' crystals and molecules, whose runs had their own cutoff and k-meshes, with no correction. The electrons' responses are plain r²SCAN's. The spectrum is of independent electrons on a finer mesh, with the empty bands raised by HSE06's shift. Tauc's line is fitted where α is 100,000 to 400,000 per cm. The index is at 1550 nm, from that spectrum alone. The index leaves out the defects' absorption, below the Tauc gap or under 0.25 eV in r²SCAN. A nearly gapless cell's index can be a fifth from the others'.", "check_against_measurements": {"summary": "Against measurements on chalcogenide films and glasses, this method's mean error, and its root-mean-square error in a change, were: density 3% low and 4% (32 cases, and 1 with no value); Young's modulus 14% low and 20% (32 cases); index 7% high and 11% (18 cases); dielectric constant κ 4% high and 24% (8 cases, and 2 with no value); Tauc gap 22% low and 29% (27 cases). Over amorphous materials of all sorts, they were 1% high and 2% for 50 bond lengths, and 1% high and 13% for 53 coordination numbers. Between like materials the Tauc gap did no better than predicting no change. There were too few cases to judge dielectric constant κ. No formation energy or thermal conductivity was compared.", "properties": {"density": {"bar": "met", "least_change_taken_as_resolved": "10%"}, "Young's modulus": {"bar": "missed, with an error in a change of 20%, against a bar of 13% and 44% for predicting no change", "least_change_taken_as_resolved": "22%"}, "refractive index": {"bar": "missed, with an error in a change of 11%, against a bar of 3.5% and 22% for predicting no change", "least_change_taken_as_resolved": "13%"}, "mean bond length": {"bar": "missed, with an error in a change of 2.7% among films, against a bar of 2% and 22% for predicting no change", "least_change_taken_as_resolved": "4%"}, "mean coordination number": {"bar": "missed, with an error in a change of 13% (15% among films), against a bar of 10% and 69% for predicting no change", "least_change_taken_as_resolved": "17%"}}, "failed": {"Tauc gap, between like materials": "an error in a change of 29%, against a bar of 9% and 24% for predicting no change"}}, "atoms_in_the_cell": {"As": 24, "Ge": 35, "Se": 41}, "density_g_per_cm3": 4.678, "youngs_modulus_gpa": 28.348, "mean_coordination": 2.92, "mean_bond_length_angstrom": 2.442, "formation_energy_ev_per_atom": -0.081, "bulk_modulus_gpa": 20.869, "shear_modulus_gpa": 11.129, "failures": [], "structure_from_the_learned_potential": {"cubic_cell_side_angstrom": 13.91, "positions_angstrom": {"As": [[4.075, 8.029, 8.403], [12.609, 4.665, 0.199], [5.99, 4.043, 4.625], [1.841, 0.612, 0.706], [6.141, 7.72, 7.028], [7.781, 5.123, 8.927], [2.931, 5.922, 7.638], [1.21, 7.422, 6.708], [3.97, 5.483, 4.53], [6.115, 11.709, 5.817], [0.132, 6.816, 2.915], [7.5, 13.638, 6.363], [2.657, 8.78, 5.168], [7.783, 7.288, 10.023], [2.573, 10.699, 13.669], [2.03, 11.128, 6.011], [13.217, 5.148, 8.37], [1.425, 5.505, 9.595], [10.745, 12.722, 3.653], [8.126, 6.766, 12.478], [2.18, 3.118, 9.658], [9.945, 8.346, 13.037], [9.575, 4.785, 12.555], [0.307, 1.603, 8.908]], "Ge": [[6.452, 3.857, 10.56], [4.946, 12.265, 0.312], [1.19, 12.649, 13.172], [10.322, 9.516, 10.84], [5.393, 7.327, 10.389], [11.619, 6.346, 9.725], [11.655, 13.831, 5.643], [13.398, 3.15, 12.284], [10.891, 1.222, 2.032], [4.096, 5.645, 2.077], [0.905, 5.408, 0.989], [8.487, 1.151, 11.233], [10.479, 0.832, 13.467], [2.356, 11.247, 9.957], [12.743, 3.241, 9.876], [1.983, 8.387, 2.78], [4.954, 7.666, 4.931], [10.332, 4.431, 3.697], [3.723, 7.866, 0.971], [13.642, 2.19, 6.565], [8.48, 13.655, 3.998], [12.754, 11.559, 13.219], [13.653, 8.781, 10.201], [5.464, 1.144, 6.095], [7.509, 6.337, 2.772], [0.846, 10.231, 1.592], [7.176, 10.561, 12.112], [10.76, 10.863, 5.42], [0.162, 5.802, 5.128], [11.701, 8.034, 3.659], [5.315, 12.691, 3.697], [4.063, 12.036, 7.09], [9.803, 4.716, 10.148], [1.893, 13.558, 3.093], [7.553, 9.883, 7.126]], "Se": [[13.806, 12.22, 2.47], [9.007, 9.274, 5.211], [1.896, 9.472, 11.523], [1.847, 2.826, 12.03], [12.599, 7.045, 11.76], [1.106, 3.61, 5.236], [10.562, 12.348, 13.738], [7.848, 5.548, 5.01], [1.855, 6.989, 13.46], [4.617, 11.222, 9.231], [4.914, 1.13, 3.764], [11.279, 2.255, 6.044], [7.202, 12.326, 2.365], [12.828, 9.444, 0.439], [3.574, 0.426, 7.34], [12.802, 9.686, 5.239], [1.853, 13.306, 10.969], [12.691, 0.92, 12.562], [5.24, 9.114, 11.983], [12.34, 3.294, 2.232], [10.86, 12.312, 7.336], [6.298, 12.731, 12.219], [10.928, 8.427, 8.75], [7.74, 3.213, 12.562], [6.273, 8.405, 3.044], [11.673, 6.084, 5.364], [12.343, 10.897, 10.837], [0.864, 10.902, 8.099], [4.625, 5.207, 11.317], [10.428, 2.502, 9.564], [4.165, 0.664, 0.212], [3.426, 11.499, 2.996], [5.719, 3.334, 6.9], [8.716, 1.909, 2.982], [2.555, 3.841, 1.616], [8.586, 11.004, 10.259], [0.116, 0.04, 5.566], [6.272, 4.772, 1.499], [9.676, 6.218, 1.897], [6.247, 1.609, 9.967], [8.327, 9.838, 0.14]]}}, "structure_relaxed_by_dft": {"cubic_cell_side_angstrom": 13.907, "positions_angstrom": {"As": [[3.99, 8.066, 8.482], [12.591, 4.701, 0.103], [5.982, 4.052, 4.595], [1.846, 0.618, 0.731], [6.03, 7.671, 7.097], [7.789, 5.085, 8.93], [2.928, 5.909, 7.666], [1.222, 7.406, 6.675], [3.956, 5.5, 4.511], [6.175, 11.695, 5.815], [0.12, 6.859, 2.873], [7.507, 13.667, 6.383], [2.635, 8.798, 5.132], [7.783, 7.261, 10.001], [2.577, 10.78, 13.606], [2.111, 11.154, 5.965], [13.173, 5.078, 8.343], [1.374, 5.487, 9.591], [10.682, 12.551, 3.716], [8.042, 6.758, 12.469], [2.22, 3.105, 9.566], [9.954, 8.257, 13.047], [9.433, 4.718, 12.644], [0.345, 1.579, 8.834]], "Ge": [[6.312, 3.782, 10.465], [4.937, 12.409, 0.269], [1.15, 12.694, 13.154], [10.345, 9.486, 10.883], [5.385, 7.362, 10.418], [11.622, 6.275, 9.778], [11.614, 13.77, 5.652], [13.517, 3.139, 12.255], [11.006, 1.203, 2.065], [4.091, 5.659, 2.068], [0.879, 5.467, 0.918], [8.904, 1.087, 11.454], [10.537, 0.992, 13.483], [2.36, 11.272, 9.949], [12.786, 3.182, 9.888], [2.018, 8.389, 2.726], [4.917, 7.691, 4.952], [10.337, 4.485, 3.553], [3.794, 7.871, 0.96], [13.615, 2.174, 6.504], [8.5, 13.674, 3.995], [12.717, 11.62, 13.239], [13.648, 8.773, 10.148], [5.471, 1.148, 6.083], [7.474, 6.407, 2.758], [0.864, 10.228, 1.524], [7.228, 10.573, 12.176], [10.651, 10.812, 5.55], [0.226, 5.774, 5.057], [11.743, 8.06, 3.687], [5.333, 12.671, 3.71], [4.137, 11.997, 7.105], [9.772, 4.686, 10.235], [1.927, 13.53, 3.079], [7.424, 9.821, 7.232]], "Se": [[13.812, 12.163, 2.477], [9.004, 9.076, 5.527], [1.911, 9.495, 11.526], [1.965, 2.79, 11.955], [12.66, 7.023, 11.766], [1.139, 3.563, 5.191], [10.537, 12.44, 13.71], [7.802, 5.594, 4.995], [1.927, 7.008, 13.425], [4.656, 11.247, 9.279], [4.943, 1.138, 3.743], [11.24, 2.227, 6.011], [7.249, 12.305, 2.392], [12.795, 9.463, 0.423], [3.524, 0.371, 7.222], [12.737, 9.648, 5.381], [1.819, 13.342, 10.937], [12.725, 0.92, 12.462], [5.292, 9.114, 12.079], [12.361, 3.397, 2.173], [10.831, 12.314, 7.428], [6.441, 12.79, 12.299], [10.976, 8.38, 8.809], [7.654, 3.092, 12.468], [6.203, 8.474, 3.051], [11.726, 6.003, 5.325], [12.333, 10.886, 10.852], [0.922, 10.917, 8.058], [4.639, 5.295, 11.38], [10.443, 2.438, 9.675], [4.135, 0.782, 0.076], [3.477, 11.423, 3.077], [5.738, 3.351, 6.88], [8.725, 1.892, 2.94], [2.507, 3.897, 1.624], [8.572, 10.913, 10.249], [0.071, 0.02, 5.485], [6.288, 4.833, 1.434], [9.657, 6.394, 1.891], [5.598, 1.739, 9.848], [8.421, 9.816, 0.182]]}}, "run_times": ["melt and quench on a learned NEP in LAMMPS, and an anneal on PET-MAD-S 1.6, 6 runs (100 atoms): 1,101 to 1,367 s each on 4 vCPUs (AMD EPYC).", "r²SCAN+rVV10 relaxation in VASP, 6 runs (100 atoms): 531 to 1,602 s each on 16 vCPUs (AMD EPYC, Intel Xeon).", "r²SCAN response to a field in VASP, 4 runs (100 atoms): 1,903 to 8,130 s each on 16 vCPUs (AMD EPYC).", "r²SCAN+rVV10 force constants in VASP, 3 runs (100 atoms): 589 to 671 s each on 16 vCPUs (AMD EPYC).", "r²SCAN+rVV10 elastic constants in VASP, 6 runs (100 atoms): 697 to 1,219 s each on 16 vCPUs (AMD EPYC, Intel Xeon).", "HSE06 levels in VASP, 4 runs (100 atoms): 166 to 264 s each on 16 vCPUs (AMD EPYC).", "r²SCAN optical spectrum in VASP, 4 runs (100 atoms): 421 to 676 s each on 16 vCPUs (AMD EPYC, Intel Xeon).", "r²SCAN+rVV10 force constants in VASP, with no result: 452 s on 16 vCPUs (AMD EPYC)."]}